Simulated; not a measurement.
{"formula": "K2Au2UTe4", "space_group": "C2/m", "property": "band gap", "method": {"name": "HSE06, without phonons or spin–orbit coupling", "program": "dft", "known_error": "We have no test on such magnets, and in our tests on four magnetic dioxides of actinides HSE06 missed the measured gap by 0.3 eV on average."}, "notes": ["Whether the gap is direct is judged in the zone of the magnetic cell, which is twice as large as the crystal's primitive cell and folds its bands.", "Spin–orbit coupling, which is left out, splits the 5f bands of uranium, and may change this gap markedly.", "HSE06 with spin–orbit coupling isn't set up here for magnets.", "The remaining notes are on the crystal's structure and ground state.", "A partly filled 5f shell has several states in r²SCAN, and a calculation can end in one that is up to 0.1 eV per atom above the lowest, with another gap and another ranking of the magnetic orders.", "The ground state's moments on uranium are the spins alone, without the orbital moments that spin–orbit coupling brings. The real moments on uranium, and their order, may be quite different, or they may vanish.", "The ground state's band edges weren't searched for again with spin–orbit coupling, so its gap with that may be too wide. The ground state's two gaps alone don't show whether spin–orbit coupling has inverted the bands.", "r²SCAN+rVV10 can choose the wrong magnetic order, or give one to a crystal that really has none."], "structure": {"cell": {"a": 15.878, "b": 4.432, "c": 8.414, "beta": 110.15}, "sites": [["K", "4i", 0.1326, 0, 0.5794], ["Au", "4i", 0.3214, 0, 0.0062], ["U", "2a", 0, 0, 0], ["Te", "4i", 0.2002, 0, 0.207], ["Te", "4i", 0.4888, 0, 0.2503]], "relaxed_in": "r²SCAN+rVV10", "starting_structure": "a calculated one from the Alexandria database"}, "values": {"band_gap_eV": 0.93, "gap_type": "indirect", "least_direct_gap_eV": 1.0, "band_gap_with_spin_orbit_eV": null}, "ground_state": {"method": "r²SCAN+rVV10", "program": "dft", "energy_above_hull_meV_per_atom": 25, "band_gap_eV": 0.29, "band_gap_with_spin_orbit_eV": 0.24, "magnetic_order": "antiferromagnetic"}, "run_times": {"this_property": ["HSE06 single point with band energies, 3 runs (18 atoms, 24 k-points, bands at 5 k-points, spin-polarised): 21 to 48 min each on 32 vCPUs (Intel Xeon), summing to 91 min.", "PBEsol+U single point, 2 runs (18 atoms, 5 k-points, spin-polarised): 51 s to 5.8 min each on 4 vCPUs (Intel Xeon).", "PBEsol+U search for the lowest filling of the orbitals (18 atoms, 5 k-points, spin-polarised, light settings): 7.5 min on 4 vCPUs (Intel Xeon).", "Together these used 49 vCPU-hours."]}}